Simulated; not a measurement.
{"formula": "C10H10F4N3NbO", "space_group": "Cc", "property": "Bader charges", "method": {"name": "r²SCAN+rVV10, with Bader's analysis of the density", "program": "our DFT code", "known_error": "In our tests on over 100 crystals, our DFT code's and VASP's mean charges of an element differed by 0.01 e in the median, and by about 0.3 e at most, in perchlorates, where our DFT code's match a calculation with all the electrons."}, "notes": ["Sites are numbered by element in the order of the structure's list, and are given only where an element's atoms differ by 0.05 e or more.", "A Bader charge is not an oxidation state: in a salt it's usually smaller, and in an alloy it also counts how the atoms share the space.", "Our own script averages the atoms' charges, and gives any maximum of the density on a bond between two like atoms of a non-metal or metalloid to those atoms.", "The remaining notes are on the crystal's structure and ground state.", "The gap in r²SCAN+rVV10 is typically 20 to 30% too narrow, by our tests."], "structure": {"cell": {"a": 20.163, "b": 3.96, "c": 14.921, "beta": 108.6}, "sites": [["Nb", "4a", -0.0051, 0.1865, -0.0076], ["C", "4a", 0.101, 0.3873, 0.3101], ["C", "4a", 0.1161, 0.4246, 0.7413], ["C", "4a", 0.1554, 0.2746, 0.3884], ["C", "4a", 0.1864, 0.3555, 0.7535], ["C", "4a", 0.2233, 0.3501, 0.3929], ["C", "4a", 0.2664, 0.0663, 0.6836], ["C", "4a", 0.2746, 0.1288, 0.1093], ["C", "4a", 0.3412, 0.2119, 0.1099], ["C", "4a", 0.3895, 0.0806, 0.7556], ["C", "4a", 0.3998, 0.1081, 0.1843], ["O", "4a", 0.4955, 0.137, -0.0073], ["N", "4a", 0.2024, 0.1621, 0.6855], ["N", "4a", 0.2391, 0.4676, 0.8267], ["N", "4a", 0.3243, 0.1627, 0.754], ["H", "4a", 0.0475, 0.323, 0.3032], ["H", "4a", 0.0754, 0.33, 0.6799], ["H", "4a", 0.1442, 0.1249, 0.4425], ["H", "4a", 0.1608, 0.0689, 0.6321], ["H", "4a", 0.2283, 0.2092, 0.0532], ["H", "4a", 0.268, 0.2602, 0.4501], ["H", "4a", 0.3141, 0.308, 0.8067], ["H", "4a", 0.3486, 0.3592, 0.0524], ["H", "4a", 0.4312, 0.1765, 0.8153], ["H", "4a", 0.4519, 0.1768, 0.186], ["F", "4a", 0.0053, 0.1213, 0.8701], ["F", "4a", 0.0969, 0.1355, 0.046], ["F", "4a", 0.3954, 0.374, 0.4367], ["F", "4a", 0.4893, 0.38, 0.6171]], "relaxed_in": "r²SCAN+rVV10", "starting_structure": "a measured one from the Crystallography Open Database"}, "values": {"mean_charges_e": {"Nb": 3.03, "C": 0.3, "O": -1.11, "N": -1.35, "H": 0.2, "F": -0.71}, "charges_of_unlike_sites_e": {"C1": 0.0, "C2": 0.01, "C3": -0.02, "C4": 1.0, "C5": 0.52, "C6": 1.05, "C7": -0.01, "C8": -0.02, "C9": 0.46, "C10": 0.06, "H1": 0.11, "H2": 0.1, "H3": 0.09, "H4": 0.53, "H5": 0.1, "H6": 0.07, "H7": 0.55, "H8": 0.11, "H9": 0.16, "H10": 0.14}, "mean_basin_volumes_Å3": {"Nb": 8.9, "C": 9.9, "O": 16.2, "N": 13.9, "H": 5.1, "F": 16.1}}, "ground_state": {"method": "r²SCAN+rVV10", "program": "our DFT code", "energy_above_hull_meV_per_atom": 167, "magnetic_order": "none"}, "notes_on_the_results": {"notes": ["The remaining notes are on the crystal's structure and ground state.", "Its volume ends 6% smaller than in the measured structure from which it began. The calculation leaves out thermal and zero-point expansion."]}, "run_times": {"this_property": ["Our DFT code, r²SCAN+rVV10 single point with Bader charges (58 atoms, 80 k-points): 49 s on 16 vCPUs (AMD EPYC)."]}}